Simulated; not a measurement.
{"formula": "Sr3MgGe2", "space_group": "Ibam", "property": "relaxed structure and formation energy", "method": {"name": "r²SCAN", "program": "dft", "known_error": "On alloys and other crystals with few anions or none in our tests, it missed measured formation enthalpies by 0.05 eV per atom and volumes by 1.5% on average. Its competing phases and elements may have used any of our builds. Put on one zero, their energies agreed within 0.13 meV per atom in nine of ten, but about one magnetic run in fifty ended in another state."}, "notes": ["A learned potential took the relaxation's first steps, and DFT finished it. No distortion of lower symmetry was looked for, except any that an order of spins or orbitals brings, so the crystal may be unstable against one.", "The hull is built from a list of measured and predicted phases of these elements, in the same method. Most of those were relaxed by a learned potential and then loosely by DFT, which in a few left the potential's cell as it was.", "A label such as Sr1 counts that element's sites, in the structure's order.", "The formation energy is relative to fcc Sr (ferromagnetic in r²SCAN, unlike the real metal; the moments lower that metal by about 8 meV per Sr atom), hcp Mg and diamond Ge.", "Our list of phases has no other structure of this formula, so none was compared."], "structure": {"cell": {"a": 7.493, "b": 14.792, "c": 6.805}, "sites": [["Sr", "4a", 0, 0, 0.25], ["Sr", "8j", 0.1779, 0.3161, 0], ["Mg", "4b", 0.5, 0, 0.25], ["Ge", "8j", 0.2195, 0.6097, 0]], "relaxed_in": "r²SCAN", "before_relaxation": {"source": "a calculated one from the Alexandria database", "space_group": "Ibam", "cell": {"a": 7.515, "b": 14.87, "c": 6.854}, "sites": [["Sr", "4a", 0, 0, 0.25], ["Sr", "8j", 0.1768, 0.3161, 0], ["Mg", "4b", 0.5, 0, 0.25], ["Ge", "8j", 0.2206, 0.61, 0]]}}, "values": {"formation_energy_eV_per_atom": -0.575, "energy_above_hull_meV_per_atom": 70, "cohesive_energy_eV_per_atom": 3.05, "band_gap_eV": 0.71, "gap_is_direct": false, "least_direct_gap_eV": 0.76, "density_g_per_cm3": 3.81, "volume_Å3_per_atom": 31.43, "magnetic_order": "none", "dimensions_of_bonding": 3, "is_polar": false, "nearest_neighbours_Å": {"Mg–Ge": 2.87, "Sr–Ge": 3.15}, "neighbours": {"Sr1": "4 Ge at 3.15 Å, 6 Sr (2 at 3.40 and 4 at 4.01 Å) and 2 Mg at 3.75 Å", "Sr2": "4 Ge (1 at 3.15, 1 at 3.17 and 2 at 3.59 Å), 2 Mg at 3.47 Å and 4 Sr (2 at 4.01 and 2 at 4.07 Å)", "Mg": "4 Ge at 2.87 Å, 2 Mg at 3.40 Å and 4 Sr at 3.47 Å", "Ge": "2 Mg at 2.87 Å and 6 Sr (3 at 3.15, 1 at 3.17 and 2 at 3.59 Å)"}, "lowest_mixture_of_other_formulas": [{"formula": "Sr2Ge", "space_group": "Pnma", "share_of_atoms": 0.5, "formation_energy_eV_per_atom": -0.649, "structure_is_from": "the Materials Project"}, {"formula": "SrMgGe", "space_group": "P4/nmm", "share_of_atoms": 0.5, "formation_energy_eV_per_atom": -0.64, "structure_is_by_analogy": true}], "energy_above_that_mixture_meV_per_atom": 70}, "notes_on_the_results": {"notes": ["No moments survive from a start with parallel spins.", "The band gap is indirect, from Γ to a point near k = (0, 1, 0.18). The least direct gap lies at Γ. Here k is in the reciprocal axes of the conventional cell.", "At its size, the gap in r²SCAN is typically 20 to 40% too narrow, by our tests, and can be under half the real one."]}, "run_times": {"relaxation_and_ground_state": ["The learned potential PET-MAD, first guess at the structure, which DFT may not use (12 atoms): 16 s on 4 vCPUs (AMD EPYC).", "r²SCAN single point, 2 runs (12 atoms): 13 s (120 k-points) and 15 s (32 k-points, spin-polarised) on 4 vCPUs (AMD EPYC).", "r²SCAN relaxation (12 atoms, 48 k-points, 4 steps): 8 s on 16 vCPUs (AMD EPYC).", "r²SCAN single point with band energies (12 atoms, 72 k-points, bands at 80 k-points): 10 s on 16 vCPUs (AMD EPYC).", "r²SCAN single point with band energies (12 atoms, 72 k-points, bands at 12 k-points): 15 s on 4 vCPUs (AMD EPYC).", "Together these used 8.7 vCPU-minutes."]}}